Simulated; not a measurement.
{"material": "amorphous SiO₂/largely crystalline HfO₂ with an oxide layer of 50% In and 50% Mo", "family": "dipole layers between amorphous silica and largely crystalline hafnia", "design": {"dopant": "Mo", "codopant": "In", "share": 50}, "added_cations_1e14_per_cm2": {"In": 3.63, "Mo": 3.63}, "method": "Learned potentials made this structure. NEP89 quenched the two films, and PET-MAD relaxed them, and then, with every mass set to 25 u, melted the middle of the stack at 5000 K, held it at 3200 K for 4.5 ps, cooled it to 1400 K in 9 ps and then to 100 K, and relaxed it. r²SCAN at 500 eV (PAW, Γ point, dipole correction) then relaxed it for up to 12 steps, towards 0.12 eV/Å. Atoms tagged 0 stayed where the potentials put them, and those tagged 2 moved as one body. The undoped stacks' and crystalline oxides' values were calculated beforehand in the DFT code, with the same PAW files. A threshold shift is the vacuum step of a blank, which is the same stack with a layer of HfO₂, less this stack's.", "check_against_measurements": "This method missed its check: for six elements, differences between mean shifts were 0.32 V off, where 0.25 was allowed and predicting no change gives 0.44. That supports a large change's direction, and not its size. The other quantities are unchecked. No measured shift was compared for In. No measured shift was compared for Mo.", "limits": "There is no silicon channel, gate metal or fixed charge, and the layer was put at the interface by hand. The potentials have no explicit long-range electrostatics. PET-MAD's energies favour large dipoles more than r²SCAN's do, so it probably exaggerates differences between layers. The slab's free faces can set its gap. The melt's height is fixed by an assumed volume for each oxide, which the added thickness mostly repeats.", "note": "This is one small glass. Its step scatters from glass to glass by 0.6 to 1.2 V, depending on the layer, so only the mean of many is a prediction. A state's shares are as the DFT code divides it among the atoms, and another division would give other shares.", "zero_of_the_shifts": "The blank only adds HfO₂ to HfO₂, which should shift nothing, yet its vacuum step lies 0.26 ± 0.05 V from that of the stack with no layer, for an unknown cause. So the zero of these shifts is unsure by about that much, and those from the blank were mostly more negative than the measured ones. This layer's mean shift is negative from the blank and positive from the stack with no layer, so the calculation doesn't show which way it moves a threshold.", "threshold_shift_of_all_cells_V": {"mean": -0.236, "standard_error": 0.079, "cells": 126, "mean_from_the_stack_with_no_layer": 0.022}, "r2SCAN": {"vacuum_step_hafnia_less_silica_eV": -2.356, "slab_gap_eV": 2.648, "highest_filled_state_shares": {"Si": 0.03, "O": 0.96, "Hf": 0.0, "In": 0.01, "Mo": 0.0}, "lowest_empty_state_shares": {"Si": 0.0, "O": 0.37, "Hf": 0.03, "In": 0.06, "Mo": 0.55}, "threshold_shift_V": 0.816, "largest_force_left_eV_per_angstrom": 0.08, "dopants": {"In": {"effective_coordination_number": 4.63, "oxygen_bond_angstrom": 2.123, "share_of_its_oxygens_on_Si": 0.29, "share_of_its_oxygens_on_Hf": 0.53}, "Mo": {"effective_coordination_number": 3.87, "oxygen_bond_angstrom": 1.783, "share_of_its_oxygens_on_Si": 0.0, "share_of_its_oxygens_on_Hf": 0.5}}, "Si_O_Si_bridges": 44, "oxygens_on_one_Si": 8, "O_O_bonds": 0}, "structure_from_the_learned_potentials": {"cell_angstrom": [10.5, 10.5, 31.0], "elements": "Si O Si O O O O Si Si Si O Si Si O O O O O Si O O O Si Si O O Si O O Si Si O Si O O O O O Si O O Si O O O O O Si Si O O O O Si Si O O O O O O Si Si O O O O Si O Si O O O Hf Hf O Hf Hf O Hf Hf O O O O O O O O O Hf Hf Hf O O O O O O O Hf Hf Hf Hf O O O O Hf O O O Hf O O Hf O O O O O Hf O O O O O Hf O O O O Hf O Hf Hf Hf Hf O O O O O Hf O O In O In O Mo O O O O Mo O O O O In O Mo O O In O Mo O O", "tags": "11111001000011011001110101010110000100111000010100101100000111001011101122211121121121111122211112121112121211111212221211212212111211111211122111111111111111111111111111", "positions_angstrom": [[6.252, 6.727, 10.013], [1.458, 8.321, 13.154], [1.498, 4.034, 10.85], [3.389, 0.895, 12.515], [7.319, 0.214, 10.343], [4.228, 0.771, 6.409], [3.615, 0.023, 8.764], [10.184, 6.265, 10.538], [8.544, 1.323, 6.525], [1.654, 8.799, 7.029], [7.317, 7.693, 6.506], [6.32, 3.353, 6.561], [7.631, 4.639, 11.493], [7.236, 3.346, 10.539], [10.498, 6.438, 8.95], [6.518, 5.812, 11.317], [8.938, 5.285, 10.784], [3.289, 8.769, 6.86], [4.272, 9.977, 7.378], [5.077, 10.019, 11.337], [9.547, 9.084, 13.63], [9.397, 7.254, 19.047], [1.027, 1.058, 6.24], [5.924, 3.028, 9.626], [3.034, 5.487, 8.426], [4.962, 2.008, 10.454], [7.544, 6.204, 7.149], [10.078, 7.724, 11.278], [8.376, 9.32, 8.389], [4.784, 1.061, 11.755], [6.44, 1.405, 14.37], [3.107, 3.1, 7.535], [0.102, 6.146, 7.37], [7.594, 2.522, 5.976], [7.888, 10.376, 6.109], [7.875, 0.644, 14.261], [9.104, 5.886, 6.842], [1.35, 9.315, 8.571], [0.492, 1.207, 11.241], [9.792, 0.58, 10.321], [0.907, 5.475, 11.254], [2.081, 4.222, 8.07], [1.308, 1.248, 7.846], [0.946, 4.78, 7.063], [2.177, 1.953, 5.462], [0.7, 2.81, 11.588], [8.712, 1.345, 8.169], [6.586, 9.525, 11.172], [7.343, 9.203, 7.109], [6.665, 4.953, 6.568], [5.854, 1.563, 12.886], [1.139, 9.95, 5.982], [7.14, 9.219, 12.664], [3.917, 5.32, 9.776], [8.544, 0.18, 9.293], [5.803, 9.532, 7.501], [6.145, 2.661, 8.039], [0.892, 7.412, 6.721], [7.179, 6.339, 8.728], [7.718, 4.282, 13.048], [1.224, 3.656, 9.305], [8.065, 9.558, 13.938], [2.012, 0.276, 8.957], [4.918, 3.121, 5.724], [3.109, 4.384, 10.871], [10.025, 1.533, 5.88], [1.837, 0.824, 10.415], [10.411, 7.898, 12.882], [5.19, 4.428, 9.424], [3.613, 2.255, 6.235], [4.623, 6.781, 9.896], [6.729, 8.219, 10.306], [2.053, 9.67, 23.689], [9.059, 7.999, 24.819], [0.32, 5.562, 23.211], [0.208, 6.227, 21.35], [9.052, 2.571, 22.527], [7.292, 0.286, 19.875], [9.069, 4.573, 23.716], [2.232, 10.159, 13.459], [5.277, 2.234, 17.056], [7.31, 6.754, 24.947], [6.204, 5.056, 19.461], [7.296, 1.217, 22.509], [5.558, 1.607, 24.394], [6.806, 2.017, 18.386], [6.571, 7.057, 17.128], [7.873, 9.838, 18.319], [5.394, 10.042, 20.196], [3.461, 0.923, 22.2], [3.8, 0.272, 24.226], [7.302, 0.271, 24.238], [5.557, 8.008, 24.813], [3.756, 5.971, 21.299], [5.762, 2.227, 20.709], [10.238, 7.562, 16.502], [5.971, 4.469, 16.91], [3.812, 9.194, 25.529], [0.46, 8.751, 21.13], [9.06, 1.603, 24.409], [1.91, 10.046, 21.434], [0.661, 6.854, 18.16], [3.875, 9.17, 18.842], [3.82, 5.566, 23.209], [7.32, 6.581, 21.324], [2.059, 1.607, 24.391], [9.008, 2.054, 16.611], [2.048, 7.1, 23.012], [2.348, 3.963, 18.504], [3.888, 3.482, 22.407], [2.114, 7.983, 18.957], [4.071, 8.556, 17.027], [2.045, 2.722, 22.548], [5.57, 4.58, 23.706], [7.414, 3.796, 21.946], [0.299, 0.269, 24.236], [5.55, 7.099, 23.007], [3.81, 6.752, 24.95], [5.322, 6.184, 14.602], [0.305, 9.189, 25.538], [0.897, 5.154, 17.122], [5.795, 8.068, 21.152], [7.299, 9.192, 25.538], [8.914, 4.789, 15.933], [2.069, 4.577, 23.708], [0.31, 6.748, 24.956], [8.599, 1.911, 20.499], [7.325, 5.564, 23.209], [0.258, 3.572, 22.186], [5.202, 7.534, 19.358], [7.657, 9.105, 21.022], [5.559, 9.672, 23.677], [7.359, 3.364, 19.76], [2.522, 0.123, 19.666], [3.969, 1.601, 19.937], [9.173, 7.657, 21.028], [5.704, 2.741, 22.705], [2.056, 8.002, 24.818], [4.434, 0.662, 18.078], [8.898, 4.016, 18.586], [0.531, 0.956, 22.313], [9.063, 7.096, 23.011], [9.053, 9.666, 23.692], [2.138, 6.984, 20.866], [5.462, 0.621, 15.468], [3.611, 6.504, 12.383], [0.248, 5.789, 15.181], [1.633, 5.509, 19.494], [7.011, 4.762, 14.893], [0.834, 2.76, 17.816], [2.144, 2.676, 15.074], [0.628, 0.46, 12.65], [3.302, 3.108, 16.398], [2.062, 0.853, 15.076], [7.458, 8.766, 15.261], [5.507, 5.858, 18.027], [2.854, 3.264, 13.674], [2.357, 2.805, 20.324], [3.77, 5.66, 17.861], [6.413, 2.774, 15.227], [5.428, 9.029, 15.686], [2.385, 6.126, 14.884], [9.775, 3.459, 17.09], [3.43, 8.641, 21.182], [0.54, 3.471, 15.178], [8.386, 8.197, 17.222], [4.237, 3.138, 18.641], [3.744, 6.858, 14.006], [9.952, 6.508, 13.534], [3.917, 8.742, 14.159]]}, "structure_after_r2SCAN": {"cell_angstrom": [10.5, 10.5, 31.0], "elements": "Si O Si O O O O Si Si Si O Si Si O O O O O Si O O O Si Si O O Si O O Si Si O Si O O O O O Si O O Si O O O O O Si Si O O O O Si Si O O O O O O Si Si O O O O Si O Si O O O Hf Hf O Hf Hf O Hf Hf O O O O O O O O O Hf Hf Hf O O O O O O O Hf Hf Hf Hf O O O O Hf O O O Hf O O Hf O O O O O Hf O O O O O Hf O O O O Hf O Hf Hf Hf Hf O O O O O Hf O O In O In O Mo O O O O Mo O O O O In O Mo O O In O Mo O O", "tags": "11111001000011011001110101010110000100111000010100101100000111001011101122211121121121111122211112121112121211111212221211212212111211111211122111111111111111111111111111", "positions_angstrom": [[6.263, 6.733, 10.02], [1.405, 8.39, 13.139], [1.513, 4.073, 10.857], [3.351, 0.931, 12.514], [7.307, 0.225, 10.332], [4.228, 0.771, 6.409], [3.615, 0.023, 8.764], [10.184, 6.269, 10.531], [8.544, 1.323, 6.525], [1.654, 8.799, 7.029], [7.317, 7.693, 6.506], [6.32, 3.353, 6.561], [7.66, 4.625, 11.471], [7.233, 3.339, 10.527], [10.498, 6.438, 8.95], [6.563, 5.816, 11.316], [8.972, 5.242, 10.757], [3.289, 8.769, 6.86], [4.272, 9.977, 7.378], [5.046, 10.074, 11.323], [9.491, 9.175, 13.549], [9.486, 7.496, 19.058], [1.027, 1.058, 6.24], [5.917, 3.042, 9.616], [3.034, 5.487, 8.426], [4.929, 2.047, 10.444], [7.544, 6.204, 7.149], [10.028, 7.729, 11.261], [8.376, 9.32, 8.389], [4.746, 1.112, 11.749], [6.436, 1.549, 14.351], [3.107, 3.1, 7.535], [0.102, 6.146, 7.37], [7.594, 2.522, 5.976], [7.888, 10.376, 6.109], [7.863, 0.778, 14.206], [9.104, 5.886, 6.842], [1.35, 9.315, 8.571], [0.48, 1.248, 11.233], [9.774, 0.599, 10.338], [0.92, 5.516, 11.265], [2.081, 4.222, 8.07], [1.308, 1.248, 7.846], [0.946, 4.78, 7.063], [2.177, 1.953, 5.462], [0.714, 2.847, 11.588], [8.712, 1.345, 8.169], [6.549, 9.56, 11.168], [7.343, 9.203, 7.109], [6.665, 4.953, 6.568], [5.787, 1.651, 12.891], [1.139, 9.95, 5.982], [7.052, 9.302, 12.692], [3.924, 5.338, 9.769], [8.544, 0.18, 9.293], [5.803, 9.532, 7.501], [6.145, 2.661, 8.039], [0.892, 7.412, 6.721], [7.179, 6.339, 8.728], [7.762, 4.257, 13.026], [1.238, 3.673, 9.318], [8.034, 9.682, 13.907], [2.012, 0.276, 8.957], [4.918, 3.121, 5.724], [3.12, 4.428, 10.885], [10.025, 1.533, 5.88], [1.817, 0.823, 10.417], [10.36, 7.964, 12.854], [5.202, 4.453, 9.42], [3.613, 2.255, 6.235], [4.634, 6.792, 9.91], [6.719, 8.228, 10.347], [2.123, 9.883, 23.7], [9.129, 8.212, 24.83], [0.39, 5.775, 23.222], [0.269, 6.434, 21.358], [9.129, 2.778, 22.533], [7.334, 0.508, 19.891], [9.138, 4.786, 23.728], [2.18, 10.228, 13.47], [5.338, 2.419, 17.062], [7.38, 6.967, 24.958], [6.27, 5.26, 19.489], [7.368, 1.425, 22.522], [5.627, 1.82, 24.405], [6.871, 2.232, 18.408], [6.636, 7.261, 17.183], [7.892, 10.03, 18.343], [5.455, 10.249, 20.238], [3.529, 1.13, 22.213], [3.87, 0.484, 24.237], [7.371, 0.484, 24.249], [5.626, 8.22, 24.824], [3.796, 6.162, 21.312], [5.835, 2.425, 20.721], [10.297, 7.756, 16.487], [6.063, 4.638, 16.928], [3.881, 9.406, 25.54], [0.524, 8.967, 21.176], [9.13, 1.816, 24.421], [1.977, 10.257, 21.452], [0.728, 7.069, 18.148], [3.937, 9.37, 18.863], [3.89, 5.778, 23.221], [7.394, 6.796, 21.334], [2.128, 1.82, 24.403], [9.053, 2.243, 16.628], [2.118, 7.313, 23.024], [2.406, 4.174, 18.519], [3.963, 3.688, 22.423], [2.165, 8.202, 18.972], [4.097, 8.752, 17.048], [2.114, 2.942, 22.557], [5.64, 4.792, 23.718], [7.484, 4.009, 21.958], [0.368, 0.482, 24.248], [5.62, 7.312, 23.018], [3.879, 6.965, 24.961], [5.422, 6.306, 14.629], [0.375, 9.402, 25.549], [0.959, 5.349, 17.129], [5.87, 8.287, 21.161], [7.369, 9.405, 25.549], [8.99, 4.951, 15.929], [2.139, 4.79, 23.719], [0.38, 6.961, 24.967], [8.671, 2.128, 20.519], [7.394, 5.776, 23.22], [0.326, 3.795, 22.204], [5.251, 7.744, 19.387], [7.74, 9.332, 21.04], [5.628, 9.885, 23.688], [7.441, 3.58, 19.762], [2.589, 0.333, 19.688], [4.034, 1.813, 19.955], [9.239, 7.873, 21.039], [5.778, 2.952, 22.712], [2.125, 8.215, 24.829], [4.526, 0.856, 18.12], [8.968, 4.225, 18.588], [0.599, 1.18, 22.329], [9.132, 7.309, 23.022], [9.123, 9.879, 23.703], [2.193, 7.193, 20.872], [5.49, 0.783, 15.491], [3.692, 6.553, 12.407], [0.326, 5.958, 15.182], [1.688, 5.73, 19.486], [7.118, 4.88, 14.85], [0.899, 2.953, 17.839], [2.198, 2.776, 15.085], [0.6, 0.533, 12.664], [3.368, 3.228, 16.394], [2.058, 0.959, 15.085], [7.47, 8.937, 15.275], [5.592, 6.028, 18.032], [2.906, 3.329, 13.67], [2.412, 3.021, 20.349], [3.846, 5.854, 17.874], [6.424, 2.93, 15.201], [5.435, 9.199, 15.681], [2.463, 6.231, 14.895], [9.843, 3.641, 17.098], [3.483, 8.853, 21.205], [0.622, 3.63, 15.197], [8.451, 8.423, 17.214], [4.288, 3.329, 18.648], [3.832, 6.943, 14.021], [9.904, 6.598, 13.565], [3.927, 8.826, 14.166]]}, "run_times": ["melt and quench of 2 cells with the learned potential PET-MAD, 64 runs (170 atoms): 1,964 to 9,350 s each on 4 vCPUs (AMD EPYC, Intel Xeon).", "r²SCAN relaxation, 128 runs (170 atoms): 116 to 1,309 s each on 16 vCPUs (AMD EPYC, Intel Xeon).", "HSE06 single point, 4 runs (170 atoms): 805 to 995 s each on 16 vCPUs (Intel Xeon)."]}